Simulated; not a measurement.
{"formula": "RbSrPdF6", "space_group": "Imma", "property": "magnetic ground state among collinear orders", "method": {"name": "r²SCAN", "program": "dft", "known_error": "On insulators without a U in our tests, it told rightly whether a magnet has a net moment or is an antiferromagnet in 124 of 135, missed measured ordered moments by 0.4 μB on average, and gave an order to 9 of 22 that really have none. Its competing phases and elements may have used any of our builds. Put on one zero, their energies agreed within 0.13 meV per atom in nine of ten, but about one magnetic run in fifty ended in another state."}, "notes": ["The moments are spins alone, and a site's is that within a sphere whose radius is about 0.4 of its atom's shortest bond."], "caution": "Some of these results are doubtful; see the notes after them.", "values": {"magnetic_order": "antiferromagnetic", "kind_of_order_is_decided_in_this_method": true, "net_moment_μB_per_formula_unit": 0.0, "site_moments_μB": {"Pd": [0.57, -0.57]}, "list_of_orders": [{"order": "the ground state's order (spins opposed in all of the Pd–Pd pairs at 3.90 Å and all at 6.44 Å)", "energy_meV_per_magnetic_atom": -52}, {"order": "spins opposed in all of the Pd–Pd pairs at 3.90 Å and half at 6.44 Å", "energy_meV_per_magnetic_atom": -52}, {"order": "spins opposed in all of the Pd–Pd pairs at 3.90 Å and none at 6.44 Å", "energy_meV_per_magnetic_atom": -52}, {"order": "spins opposed in half of the Pd–Pd pairs at 3.90 Å and half at 6.44 Å", "energy_meV_per_magnetic_atom": -27}, {"order": "parallel spins", "energy_meV_per_magnetic_atom": 0}]}, "structure": {"cell": {"a": 7.824, "b": 7.9, "c": 10.153}, "sites": [["Rb", "4e", 0, 0.25, 0.657], ["Sr", "4c", 0.25, 0.25, 0.25], ["Pd", "4a", 0, 0, 0], ["F", "4e", 0, 0.25, 0.0843], ["F", "4e", 0, 0.25, 0.3807], ["F", "16j", 0.1764, 0.0351, 0.8661]], "relaxed_in": "r²SCAN", "starting_structure": "a calculated one from the Alexandria database"}, "ground_state": {"method": "r²SCAN", "program": "dft", "energy_above_hull_meV_per_atom": 46}, "notes_on_the_results": {"notes": ["By their coarse meshes of k-points, the list's energies can be several meV off.", "Spins are opposed in all of the Pd–Pd pairs at 3.95 Å. The spins form alternating (011) layers, 3.1 Å apart.", "This is the lowest state found from eight collinear starts. The list's distances and energies, per Pd, are from rougher runs with fewer k-points, on the structure relaxed from parallel spins. With the two compared states relaxed and with the full k-points, this state lies 64 meV per Pd below parallel spins. The list leaves out further states, from −0.1 up.", "Without a U, the gap in r²SCAN of a compound with moments on an open d shell can be several times too narrow."]}}